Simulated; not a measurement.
{"property": "XPS core-level shifts at a defect", "host": "zircon, ZrSiO₄", "formula": "ZrSiO4", "space_group": "I4_1/amd", "defect": "N on a site of O next to P on a site of Si", "symbol": "N_O–P_Si(0)", "charge": 0, "series": ["Core-level shifts of P in zircon, ZrSiO₄", "Core-level shifts of N in zircon, ZrSiO₄", "Core-level shifts of the host's atoms around a guest on a site of O next to P on a site of Si in zircon, ZrSiO₄"], "method": "Every value is calculated by DFT, and not measured, in the plane-wave PAW program VASP 6.6.1. The cell has 180 sites, on a lattice from r²SCAN in our DFT code, with one mean-value k-point, a cutoff of 410 eV and the PAW files N, O, P_GW, Si_GW and Zr_sv. The start is the lowest state of this charge in an earlier search of many sites, shapes and spins, in r²SCAN and HSE06. Its relaxation is in the meta-GGA r²SCAN, as a closed shell. That state's bonds, charges and core levels are used to choose at most three atoms, within 5.5 Å of the defect. On that structure, r²SCAN, the screened hybrid HSE06 and the GGA PBEsol give each one's binding energy as the difference of two total energies (ΔSCF), without and with a whole core hole. Its electron leaves the cell, the valence electrons relax, and the atoms and the other core electrons are held. The hole has no spin, and there is no spin–orbit coupling. Such an energy holds a constant of the PAW file, so only its shift is given, from a reference in the same supercell. Our own code aligns each cell with the perfect one by its far atoms' core levels, and takes out the potential of a charged defect's images, as Kumagai and Oba's point charges (Phys. Rev. B 89, 195205) in the crystal's calculated static permittivity. Bader charges are from critic2, with the smooth valence density summed in the whole density's basins, so they can differ from all-electron ones. The warm-ups start from neutral atoms' density, which in a charged cell draws a harmless warning from VASP's mixer (BRMIX).", "definitions": "A positive shift is to a higher binding energy. It's that between two peaks of one sample, with one Fermi level, in the limit of few defects. A defect that moves the Fermi level also moves all the peaks together, which isn't counted. A charged defect's own potential is counted, with no screening by free carriers or by a nearby defect of the other sign. The initial-state part is from the Kohn–Sham core level in the ground state, and the screening part is the rest, which is negative where the electrons screen the hole better than at the reference. The final state is the one that an SCF with a closed shell reached, and there are no satellites, widths or intensities. Few atoms lie beside a dilute defect, so a shift doesn't show that its peak could be seen. A small v is a vacancy.", "lab_check": "This method missed its lab check, whose mark was a mean miss of 25%. On 36 shifts of a host's atom with one or two known bonds changed, r²SCAN's mean miss was 0.63 eV, or 56% of the measured shifts' mean size (59% in HSE06 and 52% in PBEsol). Of the 34 that were measured at 0.3 eV or more, it gave 33 the right sign and 1 almost no shift, but it gave the smaller shift of Si–H in silicon the wrong sign. All are lines of O, C, Si, Ge or As, so no metal's line was checked, and none was measured at a lone defect in a bulk crystal. They are of the same bond at a surface, at an interface or in a film, where its strain, screening and charge differ. Our shift was too large in 13 of the 14 where our defect was charged (mostly O–H), and too small in 15 of the 22 where it was neutral. On 6 shifts between two forms of a guest, mostly in heavily doped or implanted samples, r²SCAN's mean miss was 2.55 eV (89%), with every sign right. Most of that miss is from two shifts in SiO₂ between forms of opposite charge, which it made about 2.5 times too large.", "known_error": "In our tests in r²SCAN, a cell about twice as large moved 35 shifts at 16 charged defects by a mean 0.02 eV (1.5% of their mean size) and at most 0.08, and 12 shifts at 6 neutral ones by a mean 0.04 eV (6%) and at most 0.15, at a deep defect in silicon. A cutoff of 600 eV with harder PAW files for the light elements moved 20 shifts by a mean 0.01 eV (0.7%). Like atoms' core levels in the perfect cells differ by up to 0.04 eV, and mostly by under 0.01, so a shift of under 0.1 eV means little. Searching 61 defects again, with three times the random moves, found a lower state at 7 of their 183 stable charges (4%).", "notes": ["In our tests on a few gas molecules, the frozen core of this PAW file for P made P 2p shifts about 8% larger than all-electron ΔSCF's in PySCF."], "lines": [{"line": "P 2p", "atom": "P1", "which": "the defect's own P", "neighbours_in_r²SCAN": "1 N at 1.56 Å and 3 O at 1.57 Å", "Bader_charge_in_r²SCAN_e": 3.64, "against": "the line of P_Si(+1) in the same crystal", "shift_eV": {"r²SCAN": -1.39, "HSE06": -1.4, "PBEsol": -1.29}, "agreement_between_methods": "The three methods agree on the sign. They span 0.11 eV, or 8% of their mean size.", "parts_in_r²SCAN_eV": {"initial_state": -1.13, "screening": -0.26}, "alignment_and_images_included_in_r²SCAN_eV": -0.25, "reference_sites_in_r²SCAN": [{"neighbours": "4 O at 1.54 Å", "Bader_charge_e": 3.75}]}, {"line": "N 1s", "atom": "N2", "which": "the defect's own N", "neighbours_in_r²SCAN": "1 P at 1.56 Å and 2 Zr at 2.12 to 2.23 Å", "Bader_charge_in_r²SCAN_e": -1.9, "against": "the line of N_O(-1) in the same crystal", "shift_eV": {"r²SCAN": 1.18, "HSE06": 1.2, "PBEsol": 1.12}, "agreement_between_methods": "The three methods agree on the sign. They span 0.08 eV, or 7% of their mean size.", "parts_in_r²SCAN_eV": {"initial_state": 1.0, "screening": 0.18}, "alignment_and_images_included_in_r²SCAN_eV": 0.25, "reference_sites_in_r²SCAN": [{"neighbours": "1 Si at 1.65 Å and 2 Zr at 2.03 to 2.15 Å", "Bader_charge_e": -1.87}]}, {"line": "O 1s", "atom": "O4", "which": "the O whose bonds the defect changes most, or one of several such, which is on or near a site of its own, 1.6 Å from the nearest part of the defect", "neighbours_in_r²SCAN": "1 P at 1.57 Å and 2 Zr at 2.21 to 2.31 Å", "Bader_charge_in_r²SCAN_e": -1.48, "against": "the line of O in the perfect crystal", "shift_eV": {"r²SCAN": 0.63, "HSE06": 0.64, "PBEsol": 0.6}, "agreement_between_methods": "The three methods agree on the sign. They span 0.04 eV, or 6% of their mean size.", "parts_in_r²SCAN_eV": {"initial_state": 0.62, "screening": 0.01}, "alignment_and_images_included_in_r²SCAN_eV": 0.0, "reference_sites_in_r²SCAN": [{"neighbours": "1 Si at 1.62 Å and 2 Zr at 2.13 to 2.28 Å", "Bader_charge_e": -1.48}]}], "structure_in_r²SCAN": {"shape": "One P lies on a 4-fold site of Si, with 1 N at 1.56 Å and 3 O at 1.57 Å. One N lies on a 3-fold site of O, with 1 P at 1.56 Å, 2 Zr at 2.12 to 2.23 Å and 4 O at 2.43 to 2.69 Å. Those two atoms are 1.56 Å apart.", "largest_force_eV_per_Å": 0.01, "triplet_above_the_closed_shell_at_this_structure_and_k_point_eV": 4.78, "nearest_and_most_shifted_atoms": {"columns": "atom, x, y and z (Å from the defect's middle), Bader charge (e), and initial-state shift (eV; N 1s, O 1s, P 2p and Zr 3d) from its own site in the perfect crystal, or for one of the defect's own atoms from its reference", "rows": ["P1 0.000 -0.582 0.517 +3.64 -1.13", "N2 0.001 0.582 -0.517 -1.90 +1.00", "O3 0.000 -1.845 -0.409 -1.48 +0.53", "O4 1.173 -0.646 1.565 -1.48 +0.62", "O5 -1.174 -0.646 1.565 -1.48 +0.62", "Zr6 0.000 2.656 -0.949 +2.71 -0.36", "Zr7 0.000 -0.577 -2.417 +2.71 -0.24", "O8 0.001 1.482 -2.900 -1.48 -0.06", "O9 2.107 -0.652 -2.039 -1.49 -0.07", "O10 -2.107 -0.652 -2.039 -1.49 -0.06", "O11 -1.229 2.718 0.982 -1.49 -0.09", "O12 1.230 2.718 0.982 -1.49 -0.09", "Zr13 -0.001 -0.626 3.549 +2.75 +0.11", "O14 2.100 2.699 -1.376 -1.49 -0.07", "O15 -2.101 2.699 -1.378 -1.49 -0.07", "O16 0.000 1.458 3.099 -1.48 +0.03", "Zr17 3.336 -0.619 2.019 +2.75 +0.15", "Zr18 -3.337 -0.620 2.021 +2.75 +0.15", "O19 0.003 4.788 -0.531 -1.49 -0.17"]}, "references": {"N_O(-1)": "One N lies on a 3-fold site of O, with 1 Si at 1.65 Å and 2 Zr at 2.03 to 2.15 Å.", "P_Si(+1)": "One P lies on a 4-fold site of Si, with 4 O at 1.54 Å."}, "primitive_cell_Å": ["3.3114 3.3114 2.9940", "-3.3114 -3.3114 2.9940", "3.3114 -3.3114 -2.9940"], "supercell_matrix": [[-3, -2, -2], [2, 0, -1], [0, -1, 2]], "nearest_image_Å": 13.8}, "run_times": ["r²SCAN relaxation in VASP, with core levels and a triplet's single point, 3 runs (180 atoms): 1,321 to 2,225 s each on 16 vCPUs (AMD EPYC).", "r²SCAN relaxation of the perfect cell in VASP, with core levels (180 atoms): 726 s on 16 vCPUs (AMD EPYC).", "r²SCAN single point in VASP, and its Bader charges in critic2, 4 runs (180 atoms): 317 to 892 s each on 16 vCPUs (AMD EPYC, Intel Xeon).", "r²SCAN single points without a core hole and with each, in VASP, from a semilocal warm-up, 4 runs (180 atoms): 641 to 1,515 s each on 16 vCPUs (AMD EPYC).", "HSE06 single point without a core hole, in VASP, from a semilocal warm-up, 4 runs (180 atoms): 1,275 to 2,175 s each on 16 vCPUs (AMD EPYC).", "HSE06 single point with a core hole, in VASP, from a semilocal warm-up, 6 runs (180 atoms): 1,510 to 2,174 s each on 16 vCPUs (AMD EPYC).", "PBEsol single points without a core hole and with each, in VASP, from a semilocal warm-up, 4 runs (180 atoms): 291 to 563 s each on 16 vCPUs (AMD EPYC, Intel Xeon).", "PBEsol single point without a core hole, in VASP, from a semilocal warm-up (180 atoms): 254 s on 16 vCPUs (AMD EPYC)."]}